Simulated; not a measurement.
{"material": "amorphous SiO₂/largely crystalline HfO₂ with an oxide layer of 75% Zr and 25% Na", "family": "dipole layers between amorphous silica and largely crystalline hafnia", "design": {"dopant": "Zr", "codopant": "Na", "share": 25}, "added_cations_1e14_per_cm2": {"Na": 1.81, "Zr": 5.44}, "method": "Learned potentials made this structure. NEP89 quenched the two films, and PET-MAD relaxed them, and then, with every mass set to 25 u, melted the middle of the stack at 5000 K, held it at 3200 K for 4.5 ps, cooled it to 1400 K in 9 ps and then to 100 K, and relaxed it. r²SCAN at 500 eV (PAW, Γ point, dipole correction) then relaxed it for up to 12 steps, towards 0.12 eV/Å. Atoms tagged 0 stayed where the potentials put them, and those tagged 2 moved as one body. The undoped stacks' and crystalline oxides' values were calculated beforehand in the DFT code, with the same PAW files. A threshold shift is the vacuum step of a blank, which is the same stack with a layer of HfO₂, less this stack's.", "check_against_measurements": "This method missed its check: for six elements, differences between mean shifts were 0.32 V off, where 0.25 was allowed and predicting no change gives 0.44. That supports a large change's direction, and not its size. The other quantities are unchecked. No measured shift was compared for Na. No measured shift was compared for Zr.", "limits": "There is no silicon channel, gate metal or fixed charge, and the layer was put at the interface by hand. The potentials have no explicit long-range electrostatics. PET-MAD's energies favour large dipoles more than r²SCAN's do, so it probably exaggerates differences between layers. The slab's free faces can set its gap. The melt's height is fixed by an assumed volume for each oxide, which the added thickness mostly repeats.", "note": "This is one small glass. Its step scatters from glass to glass by 0.6 to 1.2 V, depending on the layer, so only the mean of many is a prediction. A state's shares are as the DFT code divides it among the atoms, and another division would give other shares.", "zero_of_the_shifts": "The blank only adds HfO₂ to HfO₂, which should shift nothing, yet its vacuum step lies 0.26 ± 0.05 V from that of the stack with no layer, for an unknown cause. So the zero of these shifts is unsure by about that much, and those from the blank were mostly more negative than the measured ones.", "threshold_shift_of_all_cells_V": {"mean": -0.462, "standard_error": 0.076, "cells": 128, "mean_from_the_stack_with_no_layer": -0.198}, "r2SCAN": {"vacuum_step_hafnia_less_silica_eV": -2.173, "slab_gap_eV": 3.95, "highest_filled_state_shares": {"O": 0.94, "Si": 0.02, "Hf": 0.0, "Zr": 0.03, "Na": 0.0}, "lowest_empty_state_shares": {"O": 0.42, "Si": 0.0, "Hf": 0.57, "Zr": 0.02, "Na": 0.0}, "threshold_shift_V": 0.493, "largest_force_left_eV_per_angstrom": 1.334, "dopants": {"Na": {"effective_coordination_number": 3.89, "oxygen_bond_angstrom": 2.292, "share_of_its_oxygens_on_Si": 0.88, "share_of_its_oxygens_on_Hf": 0.38}, "Zr": {"effective_coordination_number": 5.06, "oxygen_bond_angstrom": 2.072, "share_of_its_oxygens_on_Si": 0.5, "share_of_its_oxygens_on_Hf": 0.6}}, "Si_O_Si_bridges": 39, "oxygens_on_one_Si": 18, "O_O_bonds": 0}, "structure_from_the_learned_potentials": {"cell_angstrom": [10.5, 10.5, 29.0], "elements": "O O Si O O Si O Si Si O O O Si O O O O O O O O O O Si O O O O O Si Si O Si Si O O O O Si O O O O Si Si O Si Si Si O O Si Si O Si O O O Si O O O Si O Si O O Si O O O Si O O Hf O O O Hf O Hf O O O O O O Hf O O Hf O O O O O Hf O Hf O Hf O Hf O Hf Hf O Hf Hf Hf O Hf O O Hf O O Hf O Hf O Hf O O O O O O O O Hf Hf O Hf O O O O Hf O Hf O O O Zr O O O O Na O O Zr O Na Zr O O O Zr O O Zr O Zr", "tags": "101110010000011110111100011001100101111000100010100000101101001000011010121221211211122112111121122211222212222121212122112212211112111222211212111111111111111111111", "positions_angstrom": [[6.504, 7.0, 10.98], [4.267, 9.809, 8.836], [4.896, 1.131, 10.872], [0.918, 2.19, 11.527], [4.59, 2.696, 14.169], [1.011, 0.326, 6.789], [6.202, 9.382, 6.916], [1.443, 10.32, 15.164], [4.406, 6.244, 7.257], [1.91, 1.123, 5.687], [3.037, 5.492, 7.648], [6.726, 3.792, 5.228], [10.164, 8.204, 6.676], [1.244, 6.723, 9.881], [1.497, 0.765, 16.517], [5.555, 0.142, 11.959], [7.66, 2.081, 11.713], [7.624, 4.59, 7.646], [2.274, 9.03, 10.427], [3.182, 6.643, 11.722], [0.578, 4.799, 11.823], [3.34, 0.907, 10.35], [8.337, 10.475, 7.906], [10.288, 6.881, 9.218], [7.386, 8.302, 8.955], [1.882, 3.849, 9.502], [9.124, 1.067, 16.338], [5.408, 3.419, 7.51], [9.9, 5.67, 8.212], [1.998, 7.558, 11.07], [3.933, 8.317, 14.919], [10.489, 1.35, 7.494], [3.357, 1.663, 6.214], [1.499, 3.658, 11.1], [8.288, 2.269, 6.574], [6.143, 1.85, 16.307], [4.812, 2.614, 11.552], [5.119, 8.215, 13.832], [7.758, 7.847, 10.436], [9.252, 4.658, 5.724], [2.946, 2.609, 7.495], [0.332, 9.541, 6.063], [2.969, 9.628, 15.06], [2.288, 4.052, 7.823], [7.985, 3.82, 6.256], [8.599, 2.178, 9.21], [7.288, 2.361, 10.184], [4.647, 9.438, 7.295], [2.812, 10.16, 9.412], [0.233, 6.815, 6.041], [1.908, 10.267, 8.013], [6.268, 4.406, 8.499], [8.918, 1.454, 7.813], [4.84, 5.424, 5.892], [0.186, 1.587, 12.888], [10.433, 8.205, 8.29], [1.04, 7.582, 12.384], [6.674, 3.872, 9.948], [7.622, 9.087, 7.569], [9.142, 6.996, 10.352], [4.16, 0.255, 6.442], [5.475, 5.844, 8.466], [5.716, 3.087, 15.295], [4.175, 7.852, 7.048], [10.364, 5.351, 6.679], [8.543, 8.26, 6.517], [1.026, 4.237, 6.822], [4.301, 3.523, 12.732], [5.011, 4.921, 13.042], [4.233, 2.712, 5.298], [6.063, 1.356, 9.72], [5.255, 3.833, 5.913], [4.86, 4.067, 20.201], [6.611, 0.841, 23.712], [8.417, 2.477, 19.921], [6.614, 4.34, 23.722], [1.359, 0.838, 23.712], [7.466, 8.114, 19.362], [2.655, 9.581, 23.343], [9.66, 2.609, 18.288], [8.515, 6.3, 19.723], [9.381, 2.588, 21.953], [4.388, 9.766, 18.145], [8.69, 4.39, 20.31], [8.791, 7.567, 16.417], [9.052, 7.84, 23.764], [6.659, 6.087, 21.76], [5.417, 4.437, 18.38], [2.009, 4.111, 19.561], [6.656, 9.59, 21.755], [1.809, 6.045, 19.031], [4.291, 2.525, 18.184], [2.083, 0.861, 19.334], [4.897, 8.127, 20.022], [6.66, 2.597, 21.758], [7.654, 5.955, 13.4], [10.13, 6.201, 16.451], [1.407, 6.084, 21.76], [2.658, 2.584, 23.346], [6.611, 7.842, 23.713], [8.708, 9.582, 19.845], [10.483, 5.911, 14.398], [7.907, 9.587, 23.338], [4.127, 9.583, 21.953], [10.493, 0.838, 22.238], [7.908, 2.586, 23.342], [0.164, 9.344, 15.247], [7.908, 6.087, 23.345], [2.656, 6.082, 23.348], [10.493, 7.837, 22.239], [3.801, 7.834, 23.77], [5.77, 8.04, 18.19], [3.806, 4.333, 23.772], [9.174, 4.458, 16.074], [5.242, 7.835, 22.242], [7.756, 9.866, 14.353], [4.13, 6.085, 21.959], [8.227, 2.736, 16.661], [1.359, 7.834, 23.715], [10.496, 4.338, 22.243], [3.778, 5.689, 18.182], [0.346, 0.938, 18.16], [9.052, 0.835, 23.763], [9.379, 9.588, 21.947], [7.077, 3.073, 18.365], [3.8, 0.829, 23.766], [1.41, 2.594, 21.759], [9.882, 0.903, 20.186], [6.696, 5.999, 18.443], [2.444, 4.616, 14.837], [3.325, 9.518, 19.849], [5.247, 4.337, 22.246], [1.609, 6.268, 17.003], [3.228, 2.575, 19.898], [4.566, 7.66, 16.338], [4.132, 2.587, 21.959], [1.406, 9.585, 21.756], [9.055, 4.336, 23.766], [5.241, 0.835, 22.24], [9.782, 7.85, 20.263], [1.809, 5.81, 13.177], [1.363, 4.337, 23.721], [10.144, 5.931, 18.54], [9.38, 6.087, 21.956], [5.678, 0.86, 18.221], [7.357, 0.702, 19.445], [4.674, 0.856, 20.169], [2.767, 3.897, 12.258], [7.252, 3.426, 14.816], [2.51, 2.437, 15.247], [2.212, 7.942, 19.478], [1.343, 0.921, 13.915], [9.001, 4.577, 13.928], [8.02, 9.057, 11.465], [9.834, 8.653, 13.091], [3.398, 5.755, 16.098], [2.906, 7.076, 14.573], [5.104, 4.347, 16.193], [9.986, 2.858, 13.66], [5.898, 6.654, 12.774], [9.64, 0.434, 12.573], [9.764, 9.769, 18.15], [7.555, 0.164, 12.518], [6.798, 9.623, 17.31], [8.618, 9.565, 16.081]]}, "structure_after_r2SCAN": {"cell_angstrom": [10.5, 10.5, 29.0], "elements": "O O Si O O Si O Si Si O O O Si O O O O O O O O O O Si O O O O O Si Si O Si Si O O O O Si O O O O Si Si O Si Si Si O O Si Si O Si O O O Si O O O Si O Si O O Si O O O Si O O Hf O O O Hf O Hf O O O O O O Hf O O Hf O O O O O Hf O Hf O Hf O Hf O Hf Hf O Hf Hf Hf O Hf O O Hf O O Hf O Hf O Hf O O O O O O O O Hf Hf O Hf O O O O Hf O Hf O O O Zr O O O O Na O O Zr O Na Zr O O O Zr O O Zr O Zr", "tags": "101110010000011110111100011001100101111000100010100000101101001000011010121221211211122112111121122211222212222121212122112212211112111222211212111111111111111111111", "positions_angstrom": [[6.476, 6.779, 10.83], [4.267, 9.809, 8.836], [4.809, 1.271, 10.784], [0.768, 2.154, 11.357], [4.207, 2.588, 13.986], [1.011, 0.326, 6.789], [6.202, 9.382, 6.916], [1.096, 10.249, 14.953], [4.406, 6.244, 7.257], [1.91, 1.123, 5.687], [3.037, 5.492, 7.648], [6.726, 3.792, 5.228], [10.164, 8.204, 6.676], [1.284, 6.694, 9.794], [1.109, 0.692, 16.309], [5.406, 0.268, 11.885], [7.564, 2.219, 11.734], [7.624, 4.59, 7.646], [2.19, 9.112, 10.397], [3.499, 6.88, 11.302], [0.315, 4.752, 11.606], [3.28, 1.005, 10.236], [8.337, 10.475, 7.906], [10.288, 6.881, 9.218], [7.386, 8.302, 8.955], [1.809, 3.844, 9.431], [8.817, 1.007, 16.185], [5.408, 3.419, 7.51], [9.9, 5.67, 8.212], [2.078, 7.568, 10.913], [3.586, 8.232, 14.688], [10.489, 1.35, 7.494], [3.357, 1.663, 6.214], [1.301, 3.636, 10.953], [8.288, 2.269, 6.574], [5.785, 1.764, 16.095], [4.658, 2.774, 11.418], [4.749, 8.199, 13.585], [7.683, 7.766, 10.422], [9.252, 4.658, 5.724], [2.946, 2.609, 7.495], [0.332, 9.541, 6.063], [2.574, 9.489, 14.891], [2.288, 4.052, 7.823], [7.985, 3.82, 6.256], [8.599, 2.178, 9.21], [7.286, 2.421, 10.169], [4.647, 9.438, 7.295], [2.806, 10.199, 9.379], [0.233, 6.815, 6.041], [1.908, 10.267, 8.013], [6.268, 4.406, 8.499], [8.918, 1.454, 7.813], [4.84, 5.424, 5.892], [-0.012, 1.563, 12.701], [10.433, 8.205, 8.29], [1.124, 7.464, 12.231], [6.697, 3.93, 9.956], [7.622, 9.087, 7.569], [9.169, 7.054, 10.381], [4.16, 0.255, 6.442], [5.475, 5.844, 8.466], [5.342, 2.985, 15.085], [4.175, 7.852, 7.048], [10.364, 5.351, 6.679], [8.543, 8.26, 6.517], [1.026, 4.237, 6.822], [4.016, 3.562, 12.625], [4.683, 4.926, 13.121], [4.233, 2.712, 5.298], [6.046, 1.442, 9.696], [5.255, 3.833, 5.913], [4.427, 4.048, 19.926], [6.12, 0.838, 23.434], [8.019, 2.478, 19.642], [6.124, 4.337, 23.443], [0.869, 0.835, 23.434], [7.032, 8.083, 19.165], [2.165, 9.578, 23.065], [9.29, 2.617, 18.035], [8.121, 6.286, 19.445], [8.89, 2.585, 21.674], [3.977, 9.729, 17.863], [8.333, 4.384, 20.046], [8.37, 7.473, 16.22], [8.562, 7.837, 23.486], [6.168, 6.084, 21.482], [5.035, 4.412, 18.126], [1.622, 4.095, 19.233], [6.165, 9.587, 21.476], [1.41, 6.03, 18.711], [3.889, 2.495, 17.898], [1.661, 0.836, 19.067], [4.452, 8.111, 19.76], [6.17, 2.594, 21.48], [7.248, 5.754, 13.176], [9.718, 6.121, 16.198], [0.917, 6.081, 21.482], [2.167, 2.581, 23.068], [6.121, 7.838, 23.435], [8.276, 9.558, 19.567], [10.061, 5.863, 14.139], [7.417, 9.584, 23.06], [3.637, 9.58, 21.674], [10.003, 0.835, 21.96], [7.418, 2.583, 23.064], [-0.201, 9.286, 14.989], [7.418, 6.084, 23.067], [2.166, 6.079, 23.069], [10.002, 7.834, 21.961], [3.31, 7.831, 23.492], [5.369, 7.993, 17.952], [3.315, 4.33, 23.494], [8.75, 4.398, 15.814], [4.751, 7.832, 21.964], [7.41, 10.006, 14.258], [3.64, 6.082, 21.681], [7.879, 2.673, 16.424], [0.869, 7.831, 23.437], [10.006, 4.335, 21.964], [3.42, 5.684, 17.917], [-0.078, 0.893, 17.876], [8.562, 0.832, 23.485], [8.889, 9.585, 21.668], [6.707, 3.082, 18.099], [3.31, 0.826, 23.487], [0.92, 2.591, 21.481], [9.454, 0.887, 19.91], [6.309, 5.972, 18.209], [2.028, 4.508, 14.704], [2.887, 9.51, 19.557], [4.756, 4.334, 21.968], [1.221, 6.232, 16.705], [2.809, 2.553, 19.595], [4.227, 7.587, 16.096], [3.642, 2.584, 21.68], [0.916, 9.582, 21.478], [8.565, 4.332, 23.488], [4.751, 0.832, 21.962], [9.373, 7.842, 19.979], [1.283, 5.704, 13.119], [0.873, 4.334, 23.442], [9.754, 5.898, 18.274], [8.89, 6.084, 21.678], [5.274, 0.8, 17.966], [6.95, 0.706, 19.184], [4.248, 0.832, 19.894], [2.518, 3.975, 12.096], [6.874, 3.269, 14.559], [2.138, 2.365, 15.124], [1.796, 7.92, 19.194], [1.116, 0.843, 13.712], [8.498, 4.431, 13.65], [7.779, 8.953, 11.529], [9.864, 8.676, 12.629], [3.069, 5.673, 15.844], [2.635, 6.936, 14.31], [4.78, 4.264, 15.967], [9.793, 2.803, 13.487], [5.366, 6.676, 12.404], [9.466, 0.4, 12.306], [9.382, 9.702, 17.911], [7.398, 0.192, 12.411], [6.432, 9.572, 17.106], [8.301, 9.484, 15.884]]}, "run_times": ["melt and quench of 2 cells with the learned potential PET-MAD, 64 runs (165 atoms): 2,110 to 6,546 s each on 4 vCPUs (AMD EPYC, Intel Xeon).", "r²SCAN relaxation, 128 runs (165 atoms): 109 to 1,124 s each on 16 vCPUs (AMD EPYC, Intel Xeon).", "HSE06 single point, 4 runs (165 atoms): 453 to 757 s each on 16 vCPUs (AMD EPYC)."]}